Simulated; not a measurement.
{"formula": "Cs2AgPdF6", "space_group": "Fm-3m", "property": "electric field gradients and quadrupole couplings", "method": {"name": "r²SCAN", "program": "dft", "known_error": "In our tests on 74 crystals, none a known magnet or with a U, 83 quadrupole couplings lay typically 10% from the measured ones, but small ones can be far off, and in four salts with nearly degenerate d orbitals Fe's Mössbauer splittings were mostly 1.6 to 3 times too large."}, "notes": ["The gradients are for atoms at rest. Vzz is the tensor's principal value of largest size.", "The gradients are those of the magnetic state, whose order, uneven filling of the orbitals or slight distortion can give a site a gradient or an asymmetry that the structure's symmetry forbids. Where it makes a site's atoms differ, the largest is given.", "The remaining notes are on the crystal's structure and ground state.", "Without a U, r²SCAN can turn an insulating oxide or halide with moments into a metal.", "r²SCAN can give a metal moments that are too large, or that the real one lacks, and can choose the wrong order."], "caution": "The crystal's structure or ground state is in some doubt; see the notes after the results.", "values": {"sites": {"Cs": {"Vzz_1e21_V_per_m2": 0.0}, "Ag": {"Vzz_1e21_V_per_m2": 0.0}, "Pd": {"Vzz_1e21_V_per_m2": 0.0}, "F": {"Vzz_1e21_V_per_m2": 16.3, "asymmetry": 0.0, "Vzz_axis": "along ⟨100⟩ (towards a neighbouring Pd)"}}}, "structure": {"cell": {"a": 8.83}, "sites": [["Cs", "8c", 0.25, 0.25, 0.25], ["Ag", "4a", 0, 0, 0], ["Pd", "4b", 0.5, 0.5, 0.5], ["F", "24e", 0.2645, 0, 0]], "relaxed_in": "r²SCAN", "starting_structure": "a calculated one from the Alexandria database"}, "ground_state": {"method": "r²SCAN", "program": "dft", "energy_above_hull_meV_per_atom": 0, "magnetic_order": "ferromagnetic"}, "notes_on_the_results": {"notes": ["Among the atoms of F, Vzz lies along 3 different directions.", "By Löwdin's projections, F's p orbital along the axis of Vzz holds 1.73 electrons, and the two across it 1.93 each on average. These counts move charge from anions to cations, so they compare only between sites with like neighbours, and to about 0.03 electron. In our tests such counts followed large changes of a gradient, but not always those of about 10%.", "The remaining notes are on the crystal's structure and ground state.", "The Pd ions lie on a symmetry axis and, by a rough count from the net moment, may have their d level partly filled. Uniform strains that split it led to no clearly lower state, but no run started from a Jahn–Teller distortion that alternates from ion to ion. So r²SCAN could have missed a gap that needs such a distortion, or an order of the orbitals or charges."]}, "run_times": {"this_property": ["r²SCAN single point with electric field gradients (10 atoms, 13×13×13 k-mesh, spin-polarised): 35 s on 16 vCPUs (Intel Xeon).", "r²SCAN single point with electric field gradients (10 atoms, 10×10×10 k-mesh, spin-polarised): 59 s on 4 vCPUs (Intel Xeon).", "r²SCAN single point (10 atoms, 8×8×8 k-mesh, spin-polarised): 54 s on 4 vCPUs (Intel Xeon).", "Together these used 17 vCPU-minutes."]}}